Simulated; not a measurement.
{"formula": "MoFe4Al3", "space_group": "P4/mmm", "property": "magnetic ordering temperature, exchange couplings and magnons", "method": {"name": "r²SCAN linear response, with a classical Monte Carlo", "program": "The DFT code and UppASD 6.0.2"}, "notes": ["The spins are turned slightly, with all the electrons free to relax, and the energy is mapped on E = −Σ J e·e over pairs of unit vectors, so a positive J favours parallel spins.", "The model leaves out anisotropy, which can hold a collinear order against a small gain.", "The Curie–Weiss temperature is much rougher than an ordering temperature, and can have the wrong sign where couplings compete.", "A coupling's neighbours are the number of such pairs that an atom of its first site has, on average.", "The remaining notes are on the crystal's structure and ground state.", "r²SCAN puts the magnetic metals Cr, Fe and Co too low in energy beside many of their compounds, so one that has been made can seem unstable, most of all where that element is among its competing phases.", "r²SCAN can give a metal moments that are too large, or that the real one lacks, and can choose the wrong order."], "caution": "Some of these results are doubtful; see the notes after them.", "structure": {"cell": {"a": 4.247, "c": 5.689}, "sites": [["Mo", "1a", 0, 0, 0], ["Fe", "4i", 0, 0.5, 0.2553], ["Al", "1b", 0, 0, 0.5], ["Al", "1c", 0.5, 0.5, 0], ["Al", "1d", 0.5, 0.5, 0.5]], "relaxed_in": "r²SCAN", "starting_structure": "a calculated one from the Alexandria database"}, "values": {"neel_temperature_K": null, "mean_field_temperature_K": null, "curie_weiss_temperature_K": -780, "model_keeps_the_order": false, "magnon_bandwidth_meV": null, "mean_spins_with_what_they_induce_μB": {"Fe": 1.95}, "chief_couplings": [{"pair": "Fe–Fe", "distance_Å": 2.78, "neighbours": 1, "spins": "parallel", "J_meV": 78.8}, {"pair": "Fe–Fe", "distance_Å": 2.91, "neighbours": 1, "spins": "parallel", "J_meV": 29.0}, {"pair": "Fe–Fe", "distance_Å": 3.0, "neighbours": 4, "spins": "half opposed", "J_meV": 5.6}, {"pair": "Fe–Fe", "distance_Å": 4.1, "neighbours": 4, "spins": "half opposed", "J_meV": -17.1}, {"pair": "Fe–Fe", "distance_Å": 4.18, "neighbours": 2, "spins": "parallel", "J_meV": -35.6}, {"pair": "Fe–Fe", "distance_Å": 4.18, "neighbours": 2, "spins": "opposed", "J_meV": -22.2}, {"pair": "Fe–Fe", "distance_Å": 4.25, "neighbours": 2, "spins": "opposed", "J_meV": -31.3}, {"pair": "Fe–Fe", "distance_Å": 4.25, "neighbours": 2, "spins": "opposed", "J_meV": -12.7}, {"pair": "Fe–Fe", "distance_Å": 5.15, "neighbours": 2, "spins": "opposed", "J_meV": -31.3}, {"pair": "Fe–Fe", "distance_Å": 5.15, "neighbours": 2, "spins": "opposed", "J_meV": 6.6}, {"pair": "Fe–Fe", "distance_Å": 6.01, "neighbours": 2, "spins": "parallel", "J_meV": -8.4}, {"pair": "Fe–Fe", "distance_Å": 6.01, "neighbours": 2, "spins": "parallel", "J_meV": -1.4}]}, "ground_state": {"method": "r²SCAN", "program": "dft", "energy_above_hull_meV_per_atom": 105, "magnetic_order": "antiferromagnetic"}, "notes_on_the_results": {"notes": ["The state that began with all its spins parallel has lost its moments, and lies 65 meV per spin above this order in r²SCAN, which is far less than parallel spins do in the model. So its spins don't follow the model, and none of these values can be relied on.", "In this calculation it is a metal.", "All of one atom's couplings add up to: Fe +225 meV. In such a sum each counts as positive where it favours this order. The model fades them out between 12 and 24 Å, and each sum is of the faded ones, though the chief couplings are given whole. Pairs that the crystal's symmetry relates have different couplings in this order, which no Heisenberg model on a rigid lattice would give. One cause may be that the order strains the cell, so that the pairs' lengths differ from those listed by up to 0.03 Å. The couplings are therefore averaged, and then add up to: Fe +214 meV. In the model, parallel spins lie 208 meV per spin above this order, with the structure held.", "Cooled in UppASD, the model ends in a spiral or canted state, 22 meV per spin below this order. That gain is 16.9% of the cooled state's energy. In that state the Fe–Fe pairs at 4.25 Å that are opposed in this order have a mean cosine of −0.09, and the Fe–Fe pairs at 5.15 Å that are opposed in this order have a mean cosine of −0.09. That is for the averaged couplings. With those that were calculated, a small turn lowers this order's energy markedly, so a canted state or another order may lie lower.", "In a classical Monte Carlo (UppASD) the cooled state orders at 605 K, against 995 K in mean field. Since that state isn't the collinear order that was calculated, neither of its temperatures is given as a value. Couplings from small turns may not hold so far from the calculated order, so they suggest only that turning some spins would lower it.", "The response is on a k-mesh of 432 points, with a smearing of 0.1 eV.", "A metal's distant couplings converge slowly. In our test on 142 metals of up to 16 atoms, by the force theorem, a k-mesh 1.5 times as fine, with the couplings faded out by 36 Å, changed the mean-field temperature by a median 1%. It changed those stiffnesses and magnon speeds that we would give as values by a median 3%, and one in ten by over 14%, and it reversed the order's stability against small turns in 9 of the metals.", "The remaining notes are on the crystal's structure and ground state.", "In its magnetic order, a distortion strains the crystal by up to 0.9%, which is averaged out in the structure that is given."]}, "run_times": {"this_property": ["r²SCAN single point (16 atoms, 96 k-points, spin-polarised, light settings): 15 s on 4 vCPUs (AMD EPYC).", "r²SCAN single point with exchange couplings (16 atoms, 432 k-points, spin-polarised): 26 min on 16 vCPUs (Intel Xeon).", "UppASD, classical Heisenberg Monte Carlo temperature scan with the model's ground state (8 spins and 8,984 couplings per cell, supercells of some thousands of spins): 18 min on 4 vCPUs (AMD EPYC).", "Together these used 8.1 vCPU-hours."]}}